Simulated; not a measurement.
{"formula": "Y10Bi3Sb3", "space_group": "P-62m", "property": "magnetic moments under pressure", "method": {"name": "r²SCAN+rVV10, from cells of slightly less and more volume with the shape and atoms relaxed, at 0 K", "program": "dft", "known_error": "In our tests of r²SCAN on three strongly magnetic metals, the net moment's fall with pressure was within 12% of the measured one in two of them, but three times too small in YFe₂, and in 29 crystals whose d ln m/d ln V was 1 or more, another meta-GGA found no magnetic order in half, and typically differed by a factor of two in the rest."}, "notes": ["The values leave out spin–orbit coupling."], "caution": "The crystal's structure or ground state is in some doubt; see the notes after the results.", "values": {"log_moment_slope_with_log_volume": 2.39, "hydrostatic_bulk_modulus_GPa": 67.5}, "structure": {"cell": {"a": 9.037, "c": 6.338}, "sites": [["Y", "3f", 0.2468, 0, 0], ["Y", "3g", 0.7521, 0, 0.5], ["Y", "4h", "1/3", "2/3", 0.2539], ["Bi", "3f", 0.6112, 0, 0], ["Sb", "3g", 0.3863, 0, 0.5]], "relaxed_in": "r²SCAN+rVV10", "starting_structure": "a calculated one from the Alexandria database"}, "ground_state": {"method": "r²SCAN+rVV10", "program": "dft", "energy_above_hull_meV_per_atom": 3, "magnetic_order": "ferromagnetic", "kind_of_order_is_decided_in_this_method": false}, "notes_on_the_results": {"notes": ["With 2% less and more volume (steps of 0.02 in ln V), and the shape and atoms relaxed, in the same magnetic order, the pressure changes by +1.41 and −1.29 GPa, which is a bulk modulus of 67.5 GPa. Each 1% of volume changes a by 0.29% and c by 0.42%.", "The integral of the spin density's size, which is 0.18 μB per atom, changes by −4.65% when squeezed and by +4.92% when stretched, so d ln m/d ln V is 2.39. The net moment changes by −0.113 and +0.118 μB per formula unit.", "The remaining notes are on the crystal's structure and ground state.", "The magnetic order is undecided, since the lowest states are too close to rank with confidence. DFT often gives a metal weak moments that the real one lacks, so this one's may not be real."]}, "run_times": {"this_property": ["r²SCAN+rVV10 relaxation in a fixed cell, 5 runs (16 atoms, 288 k-points, spin-polarised): from 89 s to 2.9 min (both of those: 3 steps) on 16 vCPUs, summing to 11 min."]}}